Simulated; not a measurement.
{"formula": "CdIn2GeAs4", "space_group": "I-42m", "property": "spin–orbit splittings at the band edges", "method": {"name": "r²SCAN with spin–orbit coupling", "program": "dft", "known_error": "In our tests on 11 semiconductors with no atom heavier than tellurium, r²SCAN's split-off energies were typically 5% under the measured ones (in Carrier and Wei, arXiv:cond-mat/0403409), while its gaps are usually too narrow, and its spin splittings have had only one test against measurement (Sakano et al., arXiv:1205.3005)."}, "notes": ["The bands, and so the gap, were made self-consistent with spin–orbit coupling, with no atom moved."], "caution": "Some of these results are doubtful; see the notes after them.", "structure": {"cell": {"a": 6.022, "c": 11.698}, "sites": [["Cd", "2a", 0, 0, 0], ["In", "4d", 0, 0.5, 0.25], ["Ge", "2b", 0, 0, 0.5], ["As", "8i", 0.235, 0.235, 0.3812]], "relaxed_in": "r²SCAN+rVV10", "starting_structure": "a calculated one from the Alexandria database"}, "values": {"r²SCAN_gap_without_the_coupling_eV": 0.16, "r²SCAN_gap_with_the_coupling_eV": 0.09, "valence_top_at": "Γ", "conduction_bottom_at": "Γ", "valence_spin_splitting_meV": 1, "valence_spin_splitting_coefficient_α_eV_Å": 0.2, "conduction_spin_splitting_meV": 0, "conduction_spin_splitting_coefficient_α_eV_Å": 0.09}, "ground_state": {"method": "r²SCAN+rVV10", "program": "dft", "energy_above_hull_meV_per_atom": 6, "magnetic_order": "none"}, "notes_on_the_results": {"notes": ["In so narrow a gap the coupling may have inverted the bands, which this calculation doesn't check.", "r²SCAN's gap with the coupling, 0.09 eV, is well under HSE06's with spin–orbit coupling, 0.38, which can make the spin splittings many times too large.", "Without the coupling, the valence edge at Γ has three levels within 111 meV. With it, the second pair of levels there lies 77 meV lower than the first, and the third 373 meV lower. The closest fit to one threefold level has a split-off energy of 323 meV. That doesn't count as a value, since the coupling may have carried them past the other edge.", "Without the coupling, the conduction edge isn't a threefold level that lies clear of the other bands, so it gets no split-off energy.", "Spins at the valence edge: the band's two branches lie within 1 meV of each other. Near Γ they part by 2αk, with a linear coefficient α of 0.20 eV Å across [0 0 1] and next to nothing along it. The spins turn the opposite way to k as k goes round the point, in Dresselhaus's pattern. Their component along any one axis makes up at most 50% of their squared length, with each direction of k weighted by its splitting squared.", "Spins at the conduction edge: the band's two branches lie within 1 meV of each other. Near Γ they part by 2αk, with a linear coefficient α of 0.09 eV Å across [0 0 1] and next to nothing along it. The spins turn the opposite way to k as k goes round the point, in Dresselhaus's pattern. Their component along any one axis makes up at most 50% of their squared length, with each direction of k weighted by its splitting squared.", "The remaining notes are on the crystal's structure and ground state.", "In r²SCAN+rVV10, a gap as narrow as this crystal's is often half the real one, or less."]}, "run_times": {"this_property": ["r²SCAN single point, 2 runs (8 atoms): 5 s (75 k-points) and 9 s (200 k-points) on 4 vCPUs (AMD EPYC).", "r²SCAN single point with band energies, 4 runs (8 atoms, 5×5×5 k-mesh): from 7 s (bands at 3 k-points) to 37 s (bands at 70 k-points) on 4 vCPUs (AMD EPYC), summing to 71 s.", "r²SCAN+SOC single point with band energies (8 atoms, 75 k-points, with a search for the band edges): 68 s on 16 vCPUs (AMD EPYC).", "Together these used 24 vCPU-minutes."]}}